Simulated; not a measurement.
{"formula": "V2Pd3Au2", "space_group": "P-1", "property": "plasma frequency and Fermi velocity", "method": {"name": "r²SCAN", "program": "The DFT code and BoltzTraP2 26.3.1", "known_error": "In our tests on 28 metals, its plasma frequencies missed the measured ones by 13% in the median and were mostly too high, most of all in the magnets Fe and FeSn, at 1.7 and 2.6 times the measured."}, "notes": ["BoltzTraP2 interpolated the bands from 11702 irreducible k-points. The sums over the Fermi surface are at 300 K, without spin–orbit coupling. The plasma frequency is Drude's, unscreened. All electrons are taken to have one mean free path λ, which isn't calculated. Correlations that make electrons heavier are left out.", "These are the figures of the magnetic order that is given, and can change much with that order."], "caution": "The crystal's structure or ground state is in some doubt; see the notes after the results.", "values": {"plasma_frequency_eV": 2.85, "rms_fermi_velocity_1e5_m_per_s": 2.61, "resistivity_times_mean_free_path_1e-16_ohm_m2": 17.8, "lowest_plasma_frequency_eV": 2.33, "highest_plasma_frequency_eV": 3.37, "resistivity_times_mean_free_path_along_best_axis_1e-16_ohm_m2": 14.0, "resistivity_times_mean_free_path_along_worst_axis_1e-16_ohm_m2": 23.9}, "structure": {"cell": {"a": 2.795, "b": 4.767, "c": 8.485, "alpha": 84.48, "beta": 89.72, "gamma": 73.38}, "sites": [["V", "2i", 0.2993, 0.4342, 0.1349], ["Pd", "1a", 0, 0, 0], ["Pd", "2i", 0.4224, 0.15, 0.7283], ["Au", "2i", 0.1389, 0.7175, 0.5792]], "relaxed_in": "r²SCAN", "starting_structure": "a calculated one from the Alexandria database"}, "ground_state": {"method": "r²SCAN", "program": "dft", "energy_above_hull_meV_per_atom": 83, "magnetic_order": "antiferromagnetic"}, "notes_on_the_results": {"notes": ["The plasma frequency is 3.37 eV at 4° from the normal to the bc plane, 2.74 at 4° from [01−1] and 2.33 at 24° from b, with a root mean square of 2.85. On their own k-mesh, these sums have 0.70 states per eV and atom at the Fermi level.", "The resistivity times λ is 14.0 × 10⁻¹⁶ Ω m² at 4° from the normal to the bc plane, 18.2 at 4° from [01−1] and 23.9 at 26° from b, with a harmonic mean of 17.8.", "The remaining notes are on the crystal's structure and ground state.", "The crystal's relaxation began in space group C2/m with 7 atoms in the primitive cell, and didn't keep that symmetry.", "Only some starts reach its moments, and DFT often gives such a metal moments that the real one lacks, so this one's may not be real."]}, "run_times": {"this_property": ["r²SCAN single point with band energies, 52 runs (14 atoms, 480 k-points, spin-polarised): from 45 s (bands at 271 k-points) to 4.4 min (bands at 390 k-points) on 16 vCPUs, summing to 1.7 h.", "BoltzTraP2, band interpolation and Boltzmann transport, 3 runs (14 atoms): from 4 s (16 bands, 190 irreducible k-points) to 14 s (18 bands, 1,426 irreducible k-points) on 4 vCPUs (Intel Xeon), summing to 23 s.", "BoltzTraP2, band interpolation and Boltzmann transport, 2 runs (14 atoms, 18 bands): 39 s (4,118 irreducible k-points) and 5.3 min (11,702 irreducible k-points) on 32 vCPUs (AMD EPYC).", "Together these used 31 vCPU-hours."]}}